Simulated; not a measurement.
{"formula": "CaFePdGe2", "space_group": "I-4m2", "property": "magnetic ground state among collinear orders", "method": {"name": "r²SCAN", "program": "dft", "known_error": "On metals of V to Ni other than oxides and halides in our tests, it told rightly whether a magnet has a net moment or is an antiferromagnet in 82 of 96, made strong magnets' net moments 14% too large on average, and gave moments to 13 of 22 that have no magnetic order. Its competing phases and elements may have used any of our builds. Put on one zero, their energies agreed within 0.13 meV per atom in nine of ten, but about one magnetic run in fifty ended in another state."}, "notes": ["The moments are spins alone, and a site's is that within a sphere whose radius is about 0.4 of its atom's shortest bond.", "r²SCAN puts the magnetic metals Cr, Fe and Co too low in energy beside many of their compounds, so one that has been made can seem unstable, most of all where that element is among its competing phases.", "Plain r²SCAN's moments in the antiferromagnetic metals that we tested were about right where the measured ones are large, but 1 to 2 μB too high where those are about 2 μB or less. Plain r²SCAN also gives moments, small or large, to many metals that have no magnetic order."], "caution": "Some of these results are doubtful; see the notes after them.", "structure": {"cell": {"a": 4.167, "c": 10.471}, "sites": [["Ca", "2a", 0, 0, 0], ["Fe", "2c", 0, 0.5, 0.25], ["Pd", "2d", 0, 0.5, 0.75], ["Ge", "4e", 0, 0, 0.378]], "relaxed_in": "r²SCAN", "starting_structure": "a calculated one from the Alexandria database"}, "values": {"magnetic_order": "antiferromagnetic", "kind_of_order_is_decided_in_this_method": true, "net_moment_μB_per_formula_unit": 0.0, "site_moments_μB": {"Fe": [2.85, -2.85], "Ge": [0.05, -0.05]}, "list_of_orders": [{"order": "the ground state's order (spins opposed in none of the Fe–Fe pairs at 4.17 Å and all at 6.00 Å)", "energy_meV_per_magnetic_atom": -33}, {"order": "spins opposed in all of the Fe–Fe pairs at 4.17 Å and half at 6.00 Å", "energy_meV_per_magnetic_atom": -25}, {"order": "spins opposed in half of the Fe–Fe pairs at 4.17 Å and half at 6.00 Å", "energy_meV_per_magnetic_atom": -8.9}, {"order": "parallel spins", "energy_meV_per_magnetic_atom": 0}]}, "ground_state": {"method": "r²SCAN", "program": "dft", "energy_above_hull_meV_per_atom": 61}, "notes_on_the_results": {"notes": ["By their coarse meshes of k-points, the list's energies can be several meV off.", "Spins are parallel out to 5.89 Å, and opposed in all of the Fe–Fe pairs at 6.01 Å and in none at 8.33 Å. The spins form alternating (001) layers, 5.2 Å apart.", "This is the lowest state found from five collinear starts. The list's distances and energies, per Fe, are from rougher runs with fewer k-points, on the structure relaxed from parallel spins. With the two compared states relaxed and with the full k-points, this state lies 29 meV per Fe below parallel spins. The list leaves out the state without moments, which lies at +643."]}}